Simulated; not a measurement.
{"material": "amorphous Al₀.₉Sc₀.₁O₁.₅ on GaN", "family": "amorphous insulators on GaN and silicon carbide", "design": {"channel": "GaN", "host": "Al", "guest": "Sc", "share": 0.1, "nitrogen": 0}, "what": "one cell of amorphous Al₀.₉Sc₀.₁O₁.₅", "formula": "Al45Sc5O75", "method": "Quenched from the melt with the learned potential PET-MAD, which also gave the vibrations, and relaxed with its cell in r²SCAN (our DFT code). The gap with vibrations is from one snapshot, so its difference from the gap at rest is noisy. A gap is at Γ. It passes over one filled level for every 20 anions, and up to as many empty ones that are spread over fewer than ten atoms. Our DFT code is version 0.2.0, and VASP is version 6.6.1, in our patched build r10. PET-MAD gives forces in two ways, as the gradient of its energy and by a quicker direct prediction, which needn't agree with it. This cell was quenched with the gradient, and the glasses in the method's own check against measurements with the direct forces. The optical permittivity is from r²SCAN in VASP.", "check_against_measurements": {"summary": "Barriers for holes were compared with 18 photoemission values from three groups, mostly of simple oxides on GaN. A change of insulator within one group's values was 0.63 eV off, against 1.03 eV for predicting no change, but among the metal oxides alone it was hardly better than predicting no change. Barriers for electrons failed the same check (1.6 eV off, no better than no change), and oxynitrides, the interface's own dipole and the other properties are unchecked.", "properties": {"barrier for holes": {"bar": "missed, with an error in a change of 0.63 eV, where 0.5 was allowed and predicting no change gives 1.03", "least_change_taken_as_resolved": "0.65 eV"}}, "failed": {"barrier for electrons": "an error in a change of 1.63 eV, against a bar of 0.50 and 1.60 for predicting no change"}}, "known_limit": "Against 12 measured cases on GaN and SiC, ten of this method's conduction edges were within about 0.8 eV, as often high as low. MgO's was about 3 eV too low, and that of an oxide of Al and Ti 1.5 eV too high. So a change in the barrier for electrons between insulators was no better than predicting none.", "caveats": ["By our own rule, a cell is partly crystallised if its cations' strongest Bragg peak is over half a perfect crystal's. Glassy ones have 0.15 to 0.4 of it, and some lie between.", "The hybrid's gaps of these glasses can miss those of real films by about 2 eV either way. Silica's is 9.9 eV against a measured 8.9 (Afanas'ev and Stesmans, 2000), and MgO's barriers on GaN are 2.3 eV for holes and 0.1 for electrons, against a measured 1.2 and 2.8 (Supardan and colleagues, 2019)."], "quench_ps": 14.4, "partly_crystallised": false, "density_g_cm3": 3.249, "optical_permittivity_zz": 2.94, "gap_ev": {"r2scan": 4.631, "hse06": 5.694, "dielectric_dependent_pbe0": 7.345, "dielectric_dependent_pbe0_with_vibrations": 7.161}, "cations": {"Al": {"anions_around": 4.622, "median_bond_angstrom": 1.815}, "Sc": {"anions_around": 6.6, "median_bond_angstrom": 2.123}}, "largest_force_left_ev_angstrom": 0.013, "structure_from_learned_potential": {"lattice_angstrom": [[11.055, 0.0, 0.0], [0.0, 11.055, 0.0], [0.0, 0.0, 11.055]], "sites_fractional": [["Al", 0.1619, 0.3973, 0.6277], ["O", 0.5364, 0.3837, 0.9723], ["O", 0.6839, 0.1444, 0.5639], ["O", 0.3141, 0.8925, 0.8051], ["Al", 0.29, 0.7351, 0.8796], ["O", 0.8495, 0.3299, 0.4002], ["O", 0.731, 0.382, 0.6141], ["Al", 0.7767, 0.1815, 0.9829], ["O", 0.1399, 0.751, 0.8], ["Sc", 0.8452, 0.9118, 0.1149], ["Al", 0.9025, 0.9562, 0.6668], ["O", 0.0088, 0.6456, 0.6213], ["O", 0.3972, 0.0332, 0.1093], ["Al", 0.3547, 0.9281, 0.2242], ["O", 0.5805, 0.5114, 0.7601], ["Al", 0.9591, 0.7174, 0.4882], ["O", 0.4636, 0.5742, 0.5446], ["O", 0.8404, 0.6514, 0.4063], ["O", 0.3758, 0.1551, 0.9286], ["O", 0.0225, 0.949, 0.7735], ["O", 0.8568, 0.7707, 0.98], ["Al", 0.3877, 0.3788, 0.0227], ["O", 0.994, 0.4924, 0.3436], ["Sc", 0.6691, 0.458, 0.0884], ["O", 0.2122, 0.5352, 0.5487], ["Al", 0.0632, 0.615, 0.2674], ["O", 0.679, 0.2325, 0.3008], ["O", 0.6022, 0.6897, 0.3414], ["Al", 0.8978, 0.4308, 0.9516], ["O", 0.4772, 0.8247, 0.2062], ["Al", 0.7253, 0.6722, 0.2346], ["Al", 0.6436, 0.1163, 0.1939], ["O", 0.4402, 0.0403, 0.6097], ["Al", 0.6857, 0.0408, 0.4414], ["Al", 0.4809, 0.6297, 0.6959], ["O", 0.2338, 0.8283, 0.1843], ["Al", 0.1803, 0.6497, 0.6678], ["Al", 0.5969, 0.592, 0.4588], ["O", 0.6691, 0.4657, 0.4063], ["O", 0.3353, 0.6389, 0.7547], ["Al", 0.6653, 0.8095, 0.6157], ["Al", 0.9629, 0.9853, 0.4038], ["Al", 0.2785, 0.4083, 0.2336], ["O", 0.8173, 0.0061, 0.9383], ["O", 0.0056, 0.703, 0.1527], ["Al", 0.1072, 0.9189, 0.166], ["O", 0.6348, 0.6545, 0.098], ["Al", 0.1571, 0.1603, 0.3177], ["O", 0.1258, 0.5039, 0.7519], ["Al", 0.5894, 0.357, 0.8266], ["O", 0.3131, 0.9211, 0.3916], ["O", 0.1303, 0.2523, 0.7443], ["O", 0.815, 0.6308, 0.7606], ["O", 0.5185, 0.2715, 0.4918], ["Sc", 0.8351, 0.2593, 0.7081], ["O", 0.9906, 0.5813, 0.9187], ["Al", 0.5365, 0.174, 0.6169], ["O", 0.0561, 0.31, 0.5401], ["Al", 0.1528, 0.5002, 0.9173], ["O", 0.5162, 0.7949, 0.6763], ["O", 0.0568, 0.3804, 0.9758], ["O", 0.9807, 0.933, 0.2567], ["Al", 0.6892, 0.9192, 0.8783], ["O", 0.6139, 0.9325, 0.0351], ["Al", 0.3649, 0.2949, 0.4586], ["O", 0.1368, 0.1182, 0.9616], ["Al", 0.1732, 0.8936, 0.7189], ["Al", 0.8444, 0.1975, 0.2866], ["O", 0.8038, 0.1011, 0.1522], ["O", 0.3011, 0.2825, 0.1233], ["O", 0.1803, 0.3212, 0.3333], ["O", 0.3753, 0.4244, 0.3673], ["O", 0.2994, 0.3159, 0.604], ["O", 0.7588, 0.8994, 0.7146], ["O", 0.328, 0.676, 0.3606], ["O", 0.8132, 0.3274, 0.0493], ["O", 0.9297, 0.1115, 0.6347], ["O", 0.5905, 0.0165, 0.3085], ["O", 0.7591, 0.517, 0.95], ["O", 0.4045, 0.7446, 0.9927], ["O", 0.0357, 0.9047, 0.0221], ["Sc", 0.3195, 0.2511, 0.7858], ["Al", 0.3364, 0.5513, 0.4528], ["O", 0.2018, 0.0397, 0.6347], ["Al", 0.6784, 0.3133, 0.4562], ["Al", 0.7571, 0.6696, 0.9109], ["Al", 0.0826, 0.1543, 0.5999], ["O", 0.2034, 0.6386, 0.9876], ["O", 0.2866, 0.3959, 0.8983], ["O", 0.675, 0.6512, 0.5861], ["Al", 0.5037, 0.0598, 0.9837], ["Al", 0.9927, 0.0232, 0.9144], ["O", 0.089, 0.0762, 0.4443], ["O", 0.9357, 0.8784, 0.5264], ["O", 0.3093, 0.1539, 0.4088], ["O", 0.742, 0.8313, 0.2346], ["O", 0.0015, 0.2143, 0.2774], ["O", 0.5531, 0.0036, 0.8313], ["O", 0.1907, 0.06, 0.1946], ["O", 0.9051, 0.4121, 0.7822], ["O", 0.6121, 0.1634, 0.0455], ["Al", 0.2325, 0.7832, 0.4237], ["Al", 0.0231, 0.3415, 0.3812], ["O", 0.8316, 0.0698, 0.3915], ["O", 0.6339, 0.7654, 0.8867], ["Al", 0.0711, 0.2472, 0.8944], ["O", 0.0852, 0.7277, 0.3871], ["Al", 0.8307, 0.4935, 0.3605], ["O", 0.3951, 0.4905, 0.1348], ["Al", 0.5991, 0.8498, 0.3152], ["Al", 0.9645, 0.5658, 0.7554], ["Al", 0.7209, 0.5285, 0.6816], ["Al", 0.4504, 0.9298, 0.7342], ["O", 0.2136, 0.7957, 0.585], ["O", 0.6523, 0.8883, 0.4781], ["O", 0.4956, 0.2622, 0.7401], ["O", 0.7865, 0.5272, 0.2113], ["O", 0.7124, 0.2517, 0.8383], ["Al", 0.2724, 0.1323, 0.0611], ["O", 0.1914, 0.5415, 0.215], ["Al", 0.55, 0.7819, 0.0443], ["O", 0.9297, 0.1782, 0.8851], ["Al", 0.0144, 0.7236, 0.9973], ["Al", 0.3073, 0.0315, 0.5092], ["Sc", 0.3236, 0.6612, 0.1497]]}, "structure_after_r2scan": {"lattice_angstrom": [[11.343, -0.295, 0.137], [-0.295, 10.986, -0.175], [0.137, -0.175, 10.835]], "sites_fractional": [["Al", 0.1653, 0.3992, 0.6278], ["O", 0.5417, 0.3756, 0.9621], ["O", 0.6771, 0.1611, 0.546], ["O", 0.3098, 0.9046, 0.8054], ["Al", 0.2883, 0.7466, 0.8845], ["O", 0.8443, 0.3277, 0.4012], ["O", 0.7055, 0.3919, 0.6809], ["Al", 0.7953, 0.1682, 0.9798], ["O", 0.1326, 0.763, 0.8305], ["Sc", 0.8515, 0.9028, 0.1199], ["Al", 0.9021, 0.9593, 0.6691], ["O", 0.0108, 0.6478, 0.6335], ["O", 0.4, 0.0407, 0.114], ["Al", 0.3621, 0.9276, 0.2245], ["O", 0.5625, 0.5453, 0.7788], ["Al", 0.9642, 0.7159, 0.4976], ["O", 0.4628, 0.5758, 0.5484], ["O", 0.8495, 0.6384, 0.4253], ["O", 0.3808, 0.1566, 0.9263], ["O", 0.021, 0.9493, 0.7695], ["O", 0.8566, 0.7536, 0.0019], ["Al", 0.3932, 0.3776, 0.0109], ["O", 0.9856, 0.4875, 0.3129], ["Sc", 0.6785, 0.3903, 0.0876], ["O", 0.2115, 0.5391, 0.5457], ["Al", 0.0708, 0.6167, 0.2577], ["O", 0.684, 0.2254, 0.2803], ["O", 0.5938, 0.674, 0.3395], ["Al", 0.9079, 0.4314, 0.9604], ["O", 0.4782, 0.8206, 0.2057], ["Al", 0.6992, 0.6576, 0.2153], ["Al", 0.6472, 0.0861, 0.1756], ["O", 0.4351, 0.0444, 0.6061], ["Al", 0.6867, 0.0351, 0.4392], ["Al", 0.4673, 0.6391, 0.7033], ["O", 0.2436, 0.8298, 0.1775], ["Al", 0.1749, 0.6511, 0.6715], ["Al", 0.5991, 0.5862, 0.4664], ["O", 0.6743, 0.4573, 0.4346], ["O", 0.3213, 0.6554, 0.7482], ["Al", 0.658, 0.8156, 0.6198], ["Al", 0.9583, 0.9844, 0.4049], ["Al", 0.2792, 0.4115, 0.2265], ["O", 0.8225, 0.9967, 0.935], ["O", 0.0425, 0.7197, 0.1421], ["Al", 0.1058, 0.8934, 0.1666], ["O", 0.6287, 0.6598, 0.0746], ["Al", 0.1508, 0.1599, 0.3116], ["O", 0.1273, 0.507, 0.7534], ["Al", 0.6073, 0.3478, 0.8142], ["O", 0.3099, 0.9248, 0.3922], ["O", 0.13, 0.2581, 0.7389], ["O", 0.8142, 0.6271, 0.7799], ["O", 0.5115, 0.268, 0.473], ["Sc", 0.8326, 0.2648, 0.7055], ["O", 0.9953, 0.5799, 0.9257], ["Al", 0.5306, 0.1804, 0.6028], ["O", 0.0555, 0.316, 0.5353], ["Al", 0.1636, 0.4967, 0.9155], ["O", 0.5114, 0.8027, 0.681], ["O", 0.0638, 0.3835, 0.9822], ["O", 0.9795, 0.9232, 0.2585], ["Al", 0.6894, 0.9314, 0.8724], ["O", 0.612, 0.9544, 0.0484], ["Al", 0.3633, 0.3005, 0.4512], ["O", 0.1477, 0.1207, 0.9486], ["Al", 0.1701, 0.9026, 0.7272], ["Al", 0.8449, 0.1913, 0.2811], ["O", 0.8073, 0.0892, 0.1463], ["O", 0.3047, 0.2826, 0.1181], ["O", 0.1762, 0.324, 0.3241], ["O", 0.3743, 0.43, 0.3619], ["O", 0.3013, 0.3234, 0.601], ["O", 0.754, 0.9136, 0.7091], ["O", 0.3315, 0.6859, 0.3689], ["O", 0.8342, 0.314, 0.0564], ["O", 0.9272, 0.1146, 0.636], ["O", 0.5946, 0.0076, 0.3088], ["O", 0.7627, 0.4979, 0.9639], ["O", 0.4106, 0.7655, 0.9824], ["O", 0.0322, 0.909, 0.0207], ["Sc", 0.3166, 0.2393, 0.7768], ["Al", 0.3391, 0.5582, 0.453], ["O", 0.201, 0.0518, 0.638], ["Al", 0.6685, 0.2984, 0.4298], ["Al", 0.7395, 0.6586, 0.9383], ["Al", 0.079, 0.1603, 0.5982], ["O", 0.2296, 0.6268, 0.9842], ["O", 0.2877, 0.3872, 0.8903], ["O", 0.6755, 0.6609, 0.5906], ["Al", 0.5041, 0.0765, 0.9833], ["Al", 0.0003, 0.0243, 0.9164], ["O", 0.0836, 0.0786, 0.4441], ["O", 0.9347, 0.877, 0.5277], ["O", 0.2996, 0.1587, 0.4038], ["O", 0.735, 0.818, 0.2332], ["O", 0.998, 0.2098, 0.2754], ["O", 0.5537, 0.0068, 0.8345], ["O", 0.1821, 0.0559, 0.1865], ["O", 0.9173, 0.4028, 0.7895], ["O", 0.6211, 0.1782, 0.0492], ["Al", 0.2311, 0.7843, 0.4298], ["Al", 0.0233, 0.3458, 0.3724], ["O", 0.8303, 0.0638, 0.3892], ["O", 0.6469, 0.779, 0.891], ["Al", 0.0792, 0.2502, 0.8959], ["O", 0.0874, 0.7246, 0.3888], ["Al", 0.8282, 0.4914, 0.3599], ["O", 0.3953, 0.4937, 0.1257], ["Al", 0.5955, 0.8386, 0.318], ["Al", 0.9581, 0.5619, 0.7632], ["Al", 0.7002, 0.5509, 0.7014], ["Al", 0.4466, 0.9384, 0.7348], ["O", 0.2018, 0.801, 0.5937], ["O", 0.6458, 0.8851, 0.479], ["O", 0.4955, 0.2616, 0.7346], ["O", 0.7568, 0.5142, 0.2169], ["O", 0.7208, 0.2301, 0.8427], ["Al", 0.2735, 0.1285, 0.06], ["O", 0.1984, 0.545, 0.2169], ["Al", 0.5522, 0.7948, 0.0382], ["O", 0.9417, 0.1728, 0.895], ["Al", 0.0141, 0.734, 0.9816], ["Al", 0.3022, 0.0405, 0.5079], ["Sc", 0.3311, 0.6624, 0.1416]]}, "run_times": ["r²SCAN and HSE06 on the channel's crystal in our DFT code (4 atoms): 11 s on 16 vCPUs (Intel Xeon).", "melt and quench of the insulator on the channel with PET-MAD, 10 runs (302 atoms): 1,386 to 2,720 s each on 16 vCPUs (AMD EPYC).", "r²SCAN relaxation of the stack in our DFT code, 10 runs (392 atoms): 270 to 1,560 s each on 16 vCPUs (AMD EPYC, Intel Xeon).", "melt, quench and vibrations of the glass with PET-MAD, on its energy's gradient, 6 runs (125 atoms): 2,994 to 4,761 s each on 4 vCPUs (AMD EPYC, Intel Xeon).", "r²SCAN relaxation of the glass in our DFT code, 6 runs (125 atoms): 98 to 219 s each on 16 vCPUs (AMD EPYC).", "levels of the glass in our DFT code, once with HSE06 and twice with dielectric-dependent PBE0, 6 runs (125 atoms): 138 to 210 s each on 16 vCPUs (AMD EPYC)."]}